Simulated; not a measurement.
{"formula": "La6SeS5", "space_group": "C2/m", "property": "Bader charges", "method": {"name": "r²SCAN+rVV10, with Bader's analysis of the density", "program": "our DFT code", "known_error": "In our tests on over 100 crystals, our DFT code's and VASP's mean charges of an element differed by 0.01 e in the median, and by about 0.3 e at most, in perchlorates, where our DFT code's match a calculation with all the electrons."}, "notes": ["A Bader charge is not an oxidation state: in a salt it's usually smaller, and in an alloy it also counts how the atoms share the space.", "Our own script averages the atoms' charges, and gives any maximum of the density on a bond between two like atoms of a non-metal or metalloid to those atoms.", "Electrons between the atoms, as in an electride, count as an atom's unless the density has a maximum there."], "structure": {"cell": {"a": 7.23, "b": 12.52, "c": 7.232, "beta": 109.51}, "sites": [["La", "4i", 0.2549, 0, 0.7437], ["La", "8j", 0.2439, 0.3298, 0.7425], ["Se", "2a", 0, 0, 0], ["S", "2d", 0, 0.5, 0.5], ["S", "4g", 0, 0.3331, 0], ["S", "4h", 0, 0.1637, 0.5]], "relaxed_in": "r²SCAN+rVV10", "starting_structure": "a calculated one from the Alexandria database"}, "values": {"mean_charges_e": {"La": 1.57, "Se": -1.49, "S": -1.58}, "mean_basin_volumes_Å3": {"La": 22.7, "Se": 31.6, "S": 28.1}}, "ground_state": {"method": "r²SCAN+rVV10", "program": "our DFT code", "energy_above_hull_meV_per_atom": 4, "magnetic_order": "none"}, "run_times": {"this_property": ["Our DFT code, r²SCAN+rVV10 single point with Bader charges (12 atoms, 288 k-points): 21 s on 16 vCPUs (AMD EPYC)."]}}